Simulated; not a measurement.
{"formula": "RbScGa2Cl6", "space_group": "R3", "property": "spin–orbit splittings at the band edges", "method": {"name": "r²SCAN with spin–orbit coupling", "program": "dft", "known_error": "In our tests on 11 semiconductors with no atom heavier than tellurium, r²SCAN's split-off energies were typically 5% under the measured ones (in Carrier and Wei, arXiv:cond-mat/0403409), while its gaps are usually too narrow, and its spin splittings have had only one test against measurement (Sakano et al., arXiv:1205.3005)."}, "notes": ["The bands, and so the gap, were made self-consistent with spin–orbit coupling, with no atom moved.", "Coordinates of k are in the reciprocal axes of the conventional cell.", "The remaining notes are on the crystal's structure and ground state.", "The gap of a halide in r²SCAN+rVV10 is typically 25 to 35% too narrow, by our tests."], "values": {"r²SCAN_gap_without_the_coupling_eV": 3.12, "r²SCAN_gap_with_the_coupling_eV": 3.12, "valence_top_at": "Γ", "conduction_bottom_at": "zone-boundary point k = (0.5, 0, 0.5)", "valence_spin_splitting_meV": 0, "valence_spin_splitting_coefficient_α_eV_Å": "under 0.05", "conduction_spin_splitting_meV": 0, "conduction_spin_splitting_coefficient_α_eV_Å": "under 0.05"}, "structure": {"cell": {"a": 7.464, "c": 18.287}, "sites": [["Rb", "3a", 0, 0, 0], ["Sc", "3a", 0, 0, 0.4822], ["Ga", "3a", 0, 0, 0.2774], ["Ga", "3a", 0, 0, 0.7913], ["Cl", "9b", 0.0304, 0.2928, 0.5541], ["Cl", "9b", 0.0286, 0.7528, 0.3937]], "relaxed_in": "r²SCAN+rVV10", "starting_structure": "a calculated one from the Alexandria database"}, "ground_state": {"method": "r²SCAN+rVV10", "program": "dft", "energy_above_hull_meV_per_atom": 143, "magnetic_order": "none"}, "notes_on_the_results": {"notes": ["Without the coupling, the conduction edge at the zone-boundary point k = (0.5, 0, 0.5) has three levels within 222 meV. With it, the second pair of levels there lies 118 meV higher than the first, and the third 224 meV higher. The closest fit to one threefold level has a split-off energy of 24 meV. That doesn't count as a value, since unrelated levels can fit so small an energy by chance.", "Without the coupling, the valence edge isn't a threefold level that lies clear of the other bands, so it gets no split-off energy.", "Spins at the valence edge: the band's two branches lie within 1 meV of each other. Near Γ they have no splitting that is linear in k, or one with a coefficient under 0.05 eV Å. The fit gives about 0.024, which is too small to be resolved here.", "Spins at the conduction edge: the band's two branches lie within 1 meV of each other. Near the zone-boundary point k = (0.5, 0, 0.5) they have no splitting that is linear in k, or one with a coefficient under 0.05 eV Å. The fit gives about 0.019, which is too small to be resolved here."]}, "run_times": {"this_property": ["r²SCAN single point, 2 runs (10 atoms): 10 s (3×3×3 k-mesh) and 19 s (5×5×5 k-mesh) on 4 vCPUs (Intel Xeon).", "r²SCAN single point with band energies, 2 runs (10 atoms, 3×3×3 k-mesh): 14 s (bands at 10 k-points) and 31 s (bands at 41 k-points) on 4 vCPUs (Intel Xeon).", "r²SCAN+SOC single point with band energies (10 atoms, 3×3×3 k-mesh, with a search for the band edges over many further k-points): 27 s on 16 vCPUs (Intel Xeon).", "Together these used 12 vCPU-minutes."]}}